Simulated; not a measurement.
{"formula": "Ba4BiInO8", "space_group": "Cmmm", "property": "refractive index and optical absorption", "method": {"name": "r²SCAN by independent particles, moved to HSE06's gap, without excitons, local fields, phonons or spin–orbit coupling", "program": "dft", "known_error": "In our tests on 54 crystals with direct gaps over 1.2 eV, it missed the refractive index measured below the gap by 3% on average, while Abbe numbers were about a quarter too high, and absorption near the edge was often only half the measured."}, "notes": ["If p, d or f levels of Bi form a band edge, spin–orbit coupling mixes them, which can brighten a weak or forbidden transition, though not one that parity forbids, and can shrink the spread between polarisations.", "The onsets share the error of HSE06's gap. In our tests on 31 oxides and halides of Zn, Cd, Ga, In, Ge, Sn or Sb, HSE06's gap was nearly always narrower than the measured one, by 0.55 eV on average.", "The remaining notes are on the crystal's structure and ground state.", "The gap of an oxide of Zn, Cd, In or tetravalent Sn in r²SCAN is often half the real one."], "structure": {"cell": {"a": 6.022, "b": 13.324, "c": 6.026}, "sites": [["Ba", "4i", 0, 0.3556, 0], ["Ba", "4j", 0, 0.1472, 0.5], ["Bi", "2a", 0, 0, 0], ["In", "2c", 0.5, 0, 0.5], ["O", "4i", 0, 0.1596, 0], ["O", "4j", 0, 0.3395, 0.5], ["O", "8o", 0.2465, 0, 0.2436]], "relaxed_in": "r²SCAN", "starting_structure": "a calculated one, made by putting other elements into a structure from the Materials Project or the Crystallography Open Database and relaxing it with the learned potential PET-OMat"}, "values": {"refractive_index_at_long_wavelengths": 2.05, "electronic_permittivity": 4.18, "refractive_index_at_589_nm": 2.13, "refractive_index_at_589_nm_by_polarisation": {"along a": 2.11, "along b": 2.15, "along c": 2.11}, "birefringence_at_long_wavelengths": 0.038, "birefringence_at_589_nm": 0.039, "abbe_number": 15, "onset_of_direct_absorption_at_1_per_μm_eV": 3.13, "onset_above_band_gap_eV": 0.48, "onset_of_direct_absorption_at_10_per_μm_eV": 3.47, "direct_absorption_at_589_nm_per_μm": 0, "efficiency_of_an_ideal_solar_cell_0.5_μm_thick_by_direct_absorption_percent": 2.8}, "ground_state": {"method": "r²SCAN", "program": "dft", "energy_above_hull_meV_per_atom": 0, "magnetic_order": "none"}, "notes_on_the_results": {"notes": ["Every transition is moved up by 0.85 eV, which makes the least direct gap 2.88 eV, as in HSE06. The band gap in HSE06 is 2.65 eV, and without phonons nothing is absorbed between the two.", "The transition across r²SCAN's least direct gap, at Γ, is forbidden or nearly so: its Kane energy 2|p|²/m is under 0.01 eV. The first transition at that point whose mean Kane energy is 1 eV or more lies 0.55 eV higher.", "Some polarisation reaches 1 per μm at 3.09 eV, and at 3.19 eV all of them do, a spread of 0.10 eV. By axis, it is first reached at 3.09 eV along a, 3.19 eV along b and 3.14 eV along c.", "Up to 10 eV, the mean ε₂, smoothed, has peaks of 2.9 at 4.0 eV, 5.1 at 7.2 eV and 4.8 at 8.8 eV.", "Sunlight (AM1.5G) offers 4.5 mA/cm² above the band gap of 2.65 eV, of which a film 500 nm thick on a mirror, with no reflection at its front, absorbs 1.3 by direct transitions. With only the radiative loss of a perfect absorber with that gap, a film's efficiency would be 2.8%."]}, "run_times": {"this_property": ["HSE06 single point with band energies (14 atoms, 36 k-points, bands at 4 k-points): 20 s on 16 vCPUs (Intel Xeon).", "r²SCAN single point with independent-particle optics, 2 runs (14 atoms, 96 k-points): 19 s (1 k-point for the optics, 42 empty bands) and 10 min (69 empty bands) on 4 vCPUs (AMD EPYC).", "Together these used 47 vCPU-minutes."]}}